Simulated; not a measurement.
{"material": "amorphous Sn₆₇Zn₃₃ oxide", "nominal_atomic_percent": {"O": 62.55, "Sn": 25.09, "Zn": 12.36}, "how_its_cells_were_made": "The learned potential PET-MAD-S 1.6 cooled 6 melts of about 100 atoms (starting temperature 3300 to 3600 K) at 72 to 230 K/ps, with its pressure corrected to DFT's, to 45% of their starting temperature, and then to 300 K in a few ps. VASP, in r²SCAN+rVV10 without spin, then relaxed each glass's atoms and volume at 0 K. Springs kept the hot anions from pairing. So fast a quench leaves more disorder than a real glass has, and the composition may really crystallise or unmix.", "cell": "Number 5 of 6. One cell's values scatter about the glass's.", "atoms_in_the_cell": {"O": 62, "Sn": 25, "Zn": 12}, "structure": {"method": "A learned potential's quench, last relaxed in r²SCAN+rVV10 by our DFT code.", "cubic_cell_side_angstrom": 10.87, "positions_angstrom": {"O": [[4.43, 4.6, 2.99], [6.87, 5.99, 6.94], [3.64, 1.64, 3.35], [1.6, 4.54, 7.76], [9.73, 0.87, 1.67], [1.02, 5.04, 1.93], [2.63, 2.64, 9.68], [10.77, 2.76, 6.83], [5.82, 3.88, 10.26], [5.53, 9.87, 3.8], [10.21, 9.96, 10.3], [0.44, 6.99, 9.45], [3.78, 3.02, 1.01], [8.32, 9.02, 4.93], [8.74, 8.36, 8.42], [3.83, 0.06, 8.41], [8.97, 0.43, 7.35], [5.02, 8.64, 7.46], [2.42, 10.78, 10.75], [0.55, 10.65, 3.87], [4.25, 5.92, 8.27], [2.51, 1.84, 7.05], [2.8, 10.08, 5.75], [9.51, 6.02, 6.68], [10.03, 8.7, 2.17], [1.34, 9.99, 8.11], [9.31, 3.55, 2.11], [6.81, 6.78, 9.69], [4.47, 6.64, 5.16], [7.5, 8.46, 1.56], [1.04, 5.14, 5.07], [7.42, 10.86, 2.29], [6.2, 4.25, 5.1], [7.23, 6.58, 3.99], [5.1, 1.27, 5.45], [6.12, 1.36, 8.61], [5.08, 0.4, 1.01], [10.62, 8.64, 6.54], [2.76, 5.33, 10.45], [5.14, 3.56, 7.73], [1.58, 7.93, 1.13], [5.11, 9.05, 10.63], [2.87, 10.14, 2.53], [9.09, 3.78, 4.75], [6.27, 5.74, 1.6], [0.1, 1.63, 9.28], [9.84, 6.3, 4.06], [0.21, 4.36, 10.41], [0.76, 2.79, 4.15], [1.35, 8.03, 4.36], [8.32, 1.24, 4.49], [3.11, 7.98, 9.33], [2.02, 7.32, 6.98], [8.52, 4.7, 9.21], [7.79, 3.22, 7.02], [6.38, 2.71, 2.63], [9.32, 6.1, 0.77], [7.69, 10.58, 10.36], [1.45, 2.0, 1.42], [3.6, 3.81, 5.58], [4.61, 7.88, 2.22], [8.41, 2.35, 10.16]], "Sn": [[1.93, 0.86, 8.99], [5.48, 3.99, 1.33], [9.22, 0.64, 9.38], [10.64, 4.47, 3.51], [5.17, 7.65, 9.14], [1.64, 3.42, 5.99], [0.35, 6.42, 0.52], [4.54, 1.63, 7.35], [0.32, 6.9, 5.67], [8.23, 1.88, 2.56], [9.08, 2.12, 6.09], [3.22, 1.04, 1.35], [1.07, 9.05, 2.74], [1.88, 3.69, 0.48], [2.16, 6.22, 8.66], [5.74, 9.47, 1.77], [7.08, 3.19, 8.86], [4.96, 5.25, 6.45], [8.9, 9.94, 1.04], [3.08, 9.1, 7.48], [5.31, 6.45, 3.37], [8.02, 5.34, 5.35], [4.89, 3.01, 4.21], [8.32, 6.45, 8.31], [3.87, 10.75, 4.29]], "Zn": [[10.72, 8.77, 8.73], [7.32, 10.42, 4.3], [7.55, 6.76, 0.63], [2.98, 8.94, 0.16], [5.75, 0.05, 9.98], [0.1, 3.53, 8.64], [9.23, 4.08, 0.18], [8.75, 9.31, 6.71], [4.04, 4.02, 9.37], [0.37, 1.37, 2.88], [0.81, 9.86, 5.57], [8.69, 7.83, 3.44]]}}, "density": {"method": "The volume that VASP's r²SCAN+rVV10 gave after the learned potential's quench.", "known_error": "It was 4% from the measured density (root mean square) in 45 oxide glasses and dense films.", "g_per_cm3": 6.13}, "thermal_conductivity": {"method": "Calculated by the harmonic theory of Allen and Feldman, in r²SCAN+rVV10 without spin, by our plane-wave PAW DFT code. That relaxed the cell's atoms again at its volume, to 0.003 eV/Å, and found its force constants by perturbation theory, at 500 eV and Γ. They were interpolated to 4×4×4 wavevectors, with the long-ranged forces of the Born charges. A mode's diffusivity sums its couplings to the others by the heat flux, and we gave that sum's delta function a Gaussian's standard deviation of 1 meV, which is four spacings of the lower half of the modes. The modes have Bose–Einstein statistics, and the structure is frozen at every temperature. Anharmonicity, the long free paths of sound waves, any electrons' heat and a film's interfaces are left out.", "known_error": "It usually reads low, and it failed its check on films. For about 55 bulk oxide glasses at room temperature, it gave a median 0.8 of the measured value, and 0.65 to 1.1 for eight in ten. About a quarter of those were measured as diffusivities, which we multiplied by our own heat capacities. For 19 oxide and nitride films the median was 0.8 too, but that range was 0.5 to 1.6, and it predicted the changes between one laboratory's films no better than assuming none. In–Zn and In–Ga–Zn oxides read 0.45 to 0.75, and no oxide of Hf or Zr could be checked. Other temperatures are nearly unchecked, and the cold values can be much lower still, as Si₃N₄'s was at 100 K.", "at_300_k_w_per_m_k": 0.759, "along_x_y_and_z_at_300_k_w_per_m_k": [0.719, 0.773, 0.785], "by_temperature_w_per_m_k": {"100 K": 0.425, "150 K": 0.558, "200 K": 0.65, "250 K": 0.714, "300 K": 0.759, "400 K": 0.814, "500 K": 0.844, "600 K": 0.862}}, "dielectric_response": {"method": "Perturbation theory in r²SCAN+rVV10 by our DFT code, on a shifted 2×2×2 mesh, with the ions' part from the harmonic modes at Γ. One soft mode can dominate that part in a cell.", "known_error": "These weren't themselves checked against measurements. In 356 oxide cells both constants were a median 2% above those of a method in VASP, whose static constant erred by about 25% against measured oxides. That one was 1.6 to 1.8 times too high for five of nine films with much La or Zr, and only 0.4 to 0.6 of the four highest measured constants, those of Nb₂O₅, SrTa₂O₆, LaLuO₃ and a bismuth borate.", "electronic_dielectric_constant": 4.22, "static_dielectric_constant": 13.2, "mean_born_charges_e": {"O": -2.03, "Sn": 3.98, "Zn": 2.21}}, "notes_on_the_results": {"remarks": ["2 of the 6 melts showed Bragg peaks at first, and ended amorphous only when cooled again, faster."]}, "run_times": ["r²SCAN+rVV10 relaxation, perturbation theory with a field and Allen–Feldman sums in our DFT code (99 atoms): 628 s on 16 vCPUs (AMD EPYC)."]}